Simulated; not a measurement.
{"series": "Permittivity and gap: a (001) superlattice of perovskite BaTiO₃ and BaSnO₃, stress-free", "what_changes": "the number of planes of each", "about": "These values are gathered from the members' own records, and the series may have further members that aren't given here. A pair of members is compared in the methods that have both. The methods disagree on it if two put it in opposite orders, each by more than any stated margin, and it's otherwise too close to tell if one is within that margin. Signs are counted likewise. A percentage is null where the mean size is within the margin. Agreement between methods doesn't show that they're right.", "quantities": [{"quantity": "1000 over the mean static permittivity", "methods_and_checks": [{"for": ["BaTiO₃ alone"], "about": "DFT in VASP at 0 K, in small ordered cells, from structures that the learned potential PET-MAD proposed. Each functional has its own relaxations. A ferroelectric cell's permittivity is that of one frozen domain. So a dopant or strain that makes it more polar can lower it here, and yet raise it at room temperature, by bringing the Curie point nearer. No such permittivity has a check against measurements. Of the checks against measurements that bear on such cells, r²SCAN+rVV10 passed 2 and missed 2, as the members' records say."}, {"for": ["3 and 1", "1 and 1", "2 and 2"], "about": "DFT in VASP at 0 K, in small ordered cells, from structures that the learned potential PET-MAD proposed. Each functional has its own relaxations. A ferroelectric cell's permittivity is that of one frozen domain. So a dopant or strain that makes it more polar can lower it here, and yet raise it at room temperature, by bringing the Curie point nearer. No such permittivity has a check against measurements. Of the checks against measurements that bear on such cells, r²SCAN+rVV10 passed 2 and missed 2, as the members' records say. None was of a superlattice."}], "members": [{"member": "BaTiO₃ alone", "note": "By formal charges, its ions' shifts give a polarisation in µC/cm² of 23.4 in r²SCAN+rVV10, 22.7 in PBEsol and 17.7 in the LDA. Its own record lists a doubt.", "r²SCAN+rVV10": 20.5, "PBEsol": 17.9, "LDA": 11.2}, {"member": "3 and 1", "note": "By formal charges, its ions' shifts give a polarisation in µC/cm² of 20 in r²SCAN+rVV10, 20.3 in PBEsol and 16.9 in the LDA. Its own record lists a doubt.", "r²SCAN+rVV10": 29.5, "PBEsol": 26.7, "LDA": 24.2}, {"member": "1 and 1", "note": "By formal charges, its ions' shifts give a polarisation in µC/cm² of 14.5 in r²SCAN+rVV10, 15.2 in PBEsol and 13.1 in the LDA.", "r²SCAN+rVV10": 42.1, "PBEsol": 37.7, "LDA": 36.1}, {"member": "2 and 2", "note": "By formal charges, its ions' shifts give a polarisation in µC/cm² of 14.4 in r²SCAN+rVV10, 15 in PBEsol and 13.3 in the LDA. Its own record lists a doubt.", "r²SCAN+rVV10": 41.3, "PBEsol": 36.7, "LDA": 35.9}], "agreement": {"margin": 0.5, "all methods": {"on_each_member's_sign": {"agree": 4, "disagree": 0}, "on_each_pair's_order": {"agree": 5, "disagree": 0, "too_close_to_tell": 1}}, "PBEsol against r²SCAN+rVV10": {"on_each_member's_sign": {"agree": 4, "disagree": 0}, "on_each_pair's_order": {"agree": 6, "disagree": 0}, "mean_difference": -3.6, "mean_absolute_difference_as_percent_of_the_mean_size": 10.8, "mean_absolute_difference_in_changes_between_members_as_percent_of_their_mean_size": 9.9}, "LDA against r²SCAN+rVV10": {"on_each_member's_sign": {"agree": 4, "disagree": 0}, "on_each_pair's_order": {"agree": 5, "disagree": 0, "too_close_to_tell": 1}, "mean_difference": -6.5, "mean_absolute_difference_as_percent_of_the_mean_size": 19.5, "mean_absolute_difference_in_changes_between_members_as_percent_of_their_mean_size": 16.4}}}, {"quantity": "the gap, in eV", "methods_and_checks": [{"for": ["BaTiO₃ alone"], "about": "DFT in VASP at 0 K, in small ordered cells, from structures that the learned potential PET-MAD proposed. Each functional has its own relaxations, but for the hybrids and any G₀W₀, which are on the r²SCAN+rVV10 structures. Of the checks against measurements that bear on such cells, HSE06 passed 1 and missed none, as the members' records say."}, {"for": ["3 and 1", "1 and 1", "2 and 2"], "about": "DFT in VASP at 0 K, in small ordered cells, from structures that the learned potential PET-MAD proposed. Each functional has its own relaxations, but for the hybrids and any G₀W₀, which are on the r²SCAN+rVV10 structures. Of the checks against measurements that bear on such cells, HSE06 passed 1 and missed none, as the members' records say. None was of a superlattice."}], "members": [{"member": "BaTiO₃ alone", "note": "Its own record lists a doubt.", "r²SCAN+rVV10": 2.75, "PBEsol": 2.32, "LDA": 2.13, "HSE06": 3.87, "dielectric-dependent hybrid": 3.88, "G₀W₀": 4.3}, {"member": "3 and 1", "note": "Its own record lists a doubt.", "r²SCAN+rVV10": 2.74, "PBEsol": 2.26, "LDA": 2.33, "HSE06": 3.83, "dielectric-dependent hybrid": 3.94}, {"member": "1 and 1", "r²SCAN+rVV10": 2.88, "PBEsol": 2.26, "LDA": 2.49, "HSE06": 3.9, "dielectric-dependent hybrid": 4.12}, {"member": "2 and 2", "note": "Its own record lists a doubt.", "r²SCAN+rVV10": 2.42, "PBEsol": 1.78, "LDA": 2.05, "HSE06": 3.41, "dielectric-dependent hybrid": 3.6}], "agreement": {"margin": 0.02, "all methods": {"on_each_member's_sign": {"agree": 4, "disagree": 0}, "on_each_pair's_order": {"agree": 3, "disagree": 2, "too_close_to_tell": 1}}, "PBEsol against r²SCAN+rVV10": {"on_each_member's_sign": {"agree": 4, "disagree": 0}, "on_each_pair's_order": {"agree": 3, "disagree": 1, "too_close_to_tell": 2}, "mean_difference": -0.543, "mean_absolute_difference_as_percent_of_the_mean_size": 20.1, "mean_absolute_difference_in_changes_between_members_as_percent_of_their_mean_size": 55.4}, "LDA against r²SCAN+rVV10": {"on_each_member's_sign": {"agree": 4, "disagree": 0}, "on_each_pair's_order": {"agree": 5, "disagree": 0, "too_close_to_tell": 1}, "mean_difference": -0.448, "mean_absolute_difference_as_percent_of_the_mean_size": 16.6, "mean_absolute_difference_in_changes_between_members_as_percent_of_their_mean_size": 55.4}, "HSE06 against r²SCAN+rVV10": {"on_each_member's_sign": {"agree": 4, "disagree": 0}, "on_each_pair's_order": {"agree": 5, "disagree": 0, "too_close_to_tell": 1}, "mean_difference": 1.06, "mean_absolute_difference_as_percent_of_the_mean_size": 39.1, "mean_absolute_difference_in_changes_between_members_as_percent_of_their_mean_size": 33.1}, "dielectric-dependent hybrid against r²SCAN+rVV10": {"on_each_member's_sign": {"agree": 4, "disagree": 0}, "on_each_pair's_order": {"agree": 5, "disagree": 0, "too_close_to_tell": 1}, "mean_difference": 1.19, "mean_absolute_difference_as_percent_of_the_mean_size": 44.0, "mean_absolute_difference_in_changes_between_members_as_percent_of_their_mean_size": 25.2}}}, {"quantity": "1000 over the static permittivity normal to the layers", "methods_and_checks": ["DFT in VASP at 0 K, in small ordered cells, from structures that the learned potential PET-MAD proposed. Each functional has its own relaxations. A ferroelectric cell's permittivity is that of one frozen domain. So a dopant or strain that makes it more polar can lower it here, and yet raise it at room temperature, by bringing the Curie point nearer. No such permittivity has a check against measurements. Of the checks against measurements that bear on such cells, r²SCAN+rVV10 passed 2 and missed 2, as the members' records say. None was of a superlattice."], "members": [{"member": "3 and 1", "note": "By formal charges, its ions' shifts give a polarisation in µC/cm² of 20 in r²SCAN+rVV10, 20.3 in PBEsol and 16.9 in the LDA. Its own record lists a doubt.", "r²SCAN+rVV10": 20.5, "PBEsol": 18.6, "LDA": 19.5}, {"member": "1 and 1", "note": "By formal charges, its ions' shifts give a polarisation in µC/cm² of 14.5 in r²SCAN+rVV10, 15.2 in PBEsol and 13.1 in the LDA.", "r²SCAN+rVV10": 38.7, "PBEsol": 34.3, "LDA": 36.0}, {"member": "2 and 2", "note": "By formal charges, its ions' shifts give a polarisation in µC/cm² of 14.4 in r²SCAN+rVV10, 15 in PBEsol and 13.3 in the LDA. Its own record lists a doubt.", "r²SCAN+rVV10": 35.3, "PBEsol": 30.9, "LDA": 32.8}], "agreement": {"margin": 0.5, "all methods": {"on_each_member's_sign": {"agree": 3, "disagree": 0}, "on_each_pair's_order": {"agree": 3, "disagree": 0}}, "PBEsol against r²SCAN+rVV10": {"on_each_member's_sign": {"agree": 3, "disagree": 0}, "on_each_pair's_order": {"agree": 3, "disagree": 0}, "mean_difference": -3.57, "mean_absolute_difference_as_percent_of_the_mean_size": 11.3, "mean_absolute_difference_in_changes_between_members_as_percent_of_their_mean_size": 13.7}, "LDA against r²SCAN+rVV10": {"on_each_member's_sign": {"agree": 3, "disagree": 0}, "on_each_pair's_order": {"agree": 3, "disagree": 0}, "mean_difference": -2.07, "mean_absolute_difference_as_percent_of_the_mean_size": 6.6, "mean_absolute_difference_in_changes_between_members_as_percent_of_their_mean_size": 9.3}}}, {"quantity": "the permittivity between fields of ±1 MV/cm normal to the layers", "methods_and_checks": ["DFT in VASP at 0 K, in small ordered cells, from structures that the learned potential PET-MAD proposed. Each functional has its own relaxations. Of the checks against measurements that bear on such cells, r²SCAN+rVV10 passed none and missed 1, as the members' records say. None was of a superlattice."], "members": [{"member": "3 and 1", "note": "Its own record lists a doubt.", "r²SCAN+rVV10": 48.2, "PBEsol": 53.1, "LDA": 50.8}, {"member": "1 and 1", "r²SCAN+rVV10": 25.9, "PBEsol": 29.0, "LDA": 27.8}, {"member": "2 and 2", "note": "Its own record lists a doubt.", "r²SCAN+rVV10": 28.3, "PBEsol": 32.3, "LDA": 30.4}], "agreement": {"margin": 1.4, "all methods": {"on_each_member's_sign": {"agree": 3, "disagree": 0}, "on_each_pair's_order": {"agree": 3, "disagree": 0}}, "PBEsol against r²SCAN+rVV10": {"on_each_member's_sign": {"agree": 3, "disagree": 0}, "on_each_pair's_order": {"agree": 3, "disagree": 0}, "mean_difference": 4.0, "mean_absolute_difference_as_percent_of_the_mean_size": 11.7, "mean_absolute_difference_in_changes_between_members_as_percent_of_their_mean_size": 8.1}, "LDA against r²SCAN+rVV10": {"on_each_member's_sign": {"agree": 3, "disagree": 0}, "on_each_pair's_order": {"agree": 3, "disagree": 0}, "mean_difference": 2.2, "mean_absolute_difference_as_percent_of_the_mean_size": 6.4, "mean_absolute_difference_in_changes_between_members_as_percent_of_their_mean_size": 3.1}}}]}